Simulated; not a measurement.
{"formula": "Pb2ZrTiO6", "space_group": "P4mm", "property": "Seebeck coefficient against doping and temperature", "of": {"carriers": "holes"}, "method": {"name": "Boltzmann equation at a constant relaxation time, on r²SCAN's bands with spin–orbit coupling", "program": "The DFT code and BoltzTraP2 26.3.1"}, "notes": ["BoltzTraP2 interpolated the bands from 639 k-points that symmetry leaves distinct, and misses further points near the edges by about 2 meV.", "Each mass is that of one parabolic band with as many holes and the same conductivity or Seebeck coefficient.", "The values without an axis are for grains of all orientations side by side.", "While one sign of carrier conducts, the coefficient depends on how the relaxation time changes with energy, and not on its length. The second set of values has scattering in proportion to the density of states, which in doped crystals missed measurements by more, nearly always falling short, and sometimes had the wrong sign.", "Doping only moves the Fermi level in the static crystal's bands, which is crude at 10²¹ per cm³. Phonon drag and polarons are left out, and whether the crystal can be so doped or so heated isn't calculated.", "The remaining notes are on the crystal's structure and ground state.", "The gap in r²SCAN is typically 20 to 30% too narrow, by our tests.", "With spin–orbit coupling a gap in r²SCAN is usually too narrow, so it needn't be nearer the real one than the gap without."], "caution": "Some of these results are doubtful; see the notes after them.", "structure": {"cell": {"a": 5.646, "c": 4.325}, "sites": [["Pb", "2c", 0.5, 0, 0], ["Zr", "1a", 0, 0, 0.4383], ["Ti", "1b", 0.5, 0.5, 0.4484], ["O", "1a", 0, 0, 0.8945], ["O", "1b", 0.5, 0.5, 0.8512], ["O", "4d", 0.2583, 0.2583, 0.3533]], "relaxed_in": "r²SCAN", "starting_structure": "a calculated one from the Materials Project"}, "values": {"net_doping_per_cm3": [1e+18, 1e+19, 1e+20, 1e+21], "seebeck_coefficient_microvolt_per_K": {"300 K": [502, 305, 127, 34], "600 K": [591, 393, 204, 70], "900 K": [648, 450, 258, 107]}, "seebeck_coefficient_with_scattering_by_density_of_states_microvolt_per_K": {"300 K": [454, 259, 90, 11], "600 K": [538, 340, 154, 24], "900 K": [587, 390, 197, 40]}, "seebeck_coefficient_by_axis_microvolt_per_K": {"a": {"300 K": [503, 306, 127, 34], "600 K": [591, 393, 204, 70], "900 K": [648, 450, 258, 106]}, "c": {"300 K": [497, 301, 127, 33], "600 K": [590, 392, 204, 71], "900 K": [650, 452, 260, 113]}}, "conductivity_over_relaxation_time_1e18_per_ohm_m_s": {"300 K": [0.043, 0.43, 4.3, 34], "600 K": [0.042, 0.41, 4.1, 33], "900 K": [0.039, 0.39, 3.8, 32]}, "conductivity_over_relaxation_time_by_axis_1e18_per_ohm_m_s": {"a": {"300 K": [0.053, 0.53, 5.3, 42], "600 K": [0.051, 0.51, 5.0, 41], "900 K": [0.048, 0.47, 4.7, 39]}, "c": {"300 K": [0.024, 0.24, 2.3, 18], "600 K": [0.022, 0.22, 2.2, 18], "900 K": [0.021, 0.21, 2.0, 17]}}, "fermi_level_below_the_valence_band_top_eV": {"300 K": [-0.09, -0.02, 0.06, 0.3], "600 K": [-0.23, -0.11, 0.03, 0.29], "900 K": [-0.39, -0.21, -0.02, 0.27]}, "conductivity_mass_in_electron_masses": {"300 K": [0.65, 0.65, 0.66, 0.82], "600 K": [0.68, 0.68, 0.69, 0.84], "900 K": [0.73, 0.73, 0.75, 0.89]}, "seebeck_mass_in_electron_masses": {"300 K": [1.1, 1.1, 1.0, 1.1], "600 K": [1.1, 1.1, 1.1, 1.2], "900 K": [1.1, 1.1, 1.1, 1.3]}, "highest_power_factor_over_relaxation_time_1e10_W_per_m_K2_s": {"300 K": 7.0, "600 K": 19, "900 K": 36}, "doping_at_that_power_factor_per_cm3": {"300 K": 9e+19, "600 K": 3e+20, "900 K": 1e+21}, "seebeck_coefficient_at_that_power_factor_microvolt_per_K": {"300 K": 137, "600 K": 136, "900 K": 107}, "gap_of_these_bands_eV": 2.63}, "ground_state": {"method": "r²SCAN", "program": "dft", "energy_above_hull_meV_per_atom": 21, "magnetic_order": "none"}, "notes_on_the_results": {"notes": ["The bands have a gap of 2.63 eV, against a gap of 2.80 eV without spin–orbit coupling.", "Within 0.3 eV of their top, the valence bands have maxima at M (one valley, shared by 2 bands). Valleys with a barrier of under 15 meV between them count as one.", "The highest power factor is sought among the dopings of 10¹⁷ to 10²¹ per cm³ that give the coefficient the carriers' own sign, and leave the Fermi level within 0.5 eV of the gap. At 900 K it is still rising at one of those limits.", "The remaining notes are on the crystal's structure and ground state.", "The crystal's relaxation began in space group P1 with 10 atoms in the primitive cell, and ended within 0.03 Å of the higher symmetry of space group P4mm."], "on_the_method": {"known_error": "In our only tests with gaps over 1 eV in r²SCAN, on three oxides and TiCoSb, whose gaps reach 2.2 eV, it fell short of all 14 measured coefficients, typically by a third."}}, "run_times": {"this_property": ["r²SCAN+SOC single point with band energies, 3 runs (10 atoms, 64 k-points): from 41 s (bands at 141 k-points) to 56 s (bands at 226 k-points) on 16 vCPUs (AMD EPYC), summing to 2.5 min.", "BoltzTraP2, band interpolation and Boltzmann transport (10 atoms, 14 bands, 639 irreducible k-points): 16 s on 4 vCPUs (AMD EPYC).", "BoltzTraP2, band interpolation and search for valleys (10 atoms, 14 bands, 639 irreducible k-points): 9 s on 4 vCPUs (AMD EPYC).", "Together these used 41 vCPU-minutes."]}}